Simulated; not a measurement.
{"material": "amorphous Si₀.₆Nb₀.₄O₂.₂ on GaN", "family": "amorphous insulators on GaN and silicon carbide", "design": {"channel": "GaN", "host": "Si", "guest": "Nb", "share": 0.4, "nitrogen": 0}, "what": "one periodic stack of amorphous Si₀.₆Nb₀.₄O₂.₂ and GaN(0001), with two interfaces", "formula": "Ga120Nb14H18N120O86Si21", "method": "Quenched from the melt with the learned potential PET-MAD, and partly relaxed in r²SCAN with the channel's inner planes held. The barriers use this stack's line-up, HSE06 edges for the channel, and dielectric-dependent PBE0 edges for the vibrating glass. The channel is two mirrored halves, whose backs are capped with hydrogen and face each other across a gap.", "check_against_measurements": {"summary": "Barriers for holes were compared with 18 photoemission values from three groups, mostly of simple oxides on GaN. A change of insulator within one group's values was 0.63 eV off, against 1.03 eV for predicting no change, but among the metal oxides alone it was hardly better than predicting no change. Barriers for electrons failed the same check (1.6 eV off, no better than no change), and oxynitrides, the interface's own dipole and the other properties are unchecked.", "properties": {"barrier for holes": {"bar": "missed, with an error in a change of 0.63 eV, where 0.5 was allowed and predicting no change gives 1.03", "least_change_taken_as_resolved": "0.65 eV"}}, "failed": {"barrier for electrons": "an error in a change of 1.63 eV, against a bar of 0.50 and 1.60 for predicting no change"}}, "known_limit": "Against 12 measured cases on GaN and SiC, ten of this method's conduction edges were within about 0.8 eV, as often high as low. MgO's was about 3 eV too low, and that of an oxide of Al and Ti 1.5 eV too high. So a change in the barrier for electrons between insulators was no better than predicting none.", "caveats": ["By our own rule, a cell is partly crystallised if its cations' strongest Bragg peak is over half a perfect crystal's. Glassy ones have 0.15 to 0.4 of it, and some lie between.", "The hybrid's gaps of these glasses can miss those of real films by about 2 eV either way. Silica's is 9.9 eV against a measured 8.9 (Afanas'ev and Stesmans, 2000), and MgO's barriers on GaN are 2.3 eV for holes and 0.1 for electrons, against a measured 1.2 and 2.8 (Supardan and colleagues, 2019)."], "against_photoemission": "This very pair wasn't compared. In the check's SiO₂ on GaN, the barrier for holes is within 0.1 eV of the median of 2 series of measurements (whose values span 1.2 eV). This design may miss by another amount.", "quench_ps": 13.8, "partly_crystallised": false, "strongest_bragg_peak_of_the_cations": 0.221, "barriers_ev": {"electrons": 2.118, "holes": 1.393}, "r2scan_gap_at_one_k_point_ev": 1.51, "largest_force_left_ev_angstrom": 0.079, "structure_from_learned_potential": {"lattice_angstrom": [[9.567, 5.524, 0.0], [-9.567, 5.524, 0.0], [0.0, 0.0, 47.231]], "sites_fractional": [["Ga", 0.014, 0.5014, 0.5936], ["Ga", 0.1631, 0.8269, 0.594], ["Ga", 0.9987, 0.0006, 0.5942], ["Ga", 0.1697, 0.335, 0.5948], ["Ga", 0.3379, 0.6743, 0.5939], ["Ga", 0.335, 0.1672, 0.5877], ["Ga", 0.4998, 0.5018, 0.5941], ["Ga", 0.6653, 0.8319, 0.5944], ["Ga", 0.5085, 0.0, 0.5927], ["Ga", 0.6676, 0.3319, 0.5932], ["Ga", 0.8371, 0.6681, 0.5875], ["Ga", 0.8359, 0.1701, 0.5952], ["N", 0.1702, 0.6685, 0.5783], ["N", 0.3348, 0.9979, 0.5823], ["N", 0.1677, 0.1661, 0.5803], ["N", 0.3348, 0.504, 0.581], ["N", 0.504, 0.8336, 0.5788], ["N", 0.502, 0.3346, 0.5798], ["N", 0.6679, 0.6629, 0.5796], ["N", 0.8318, 0.0005, 0.5815], ["N", 0.6727, 0.1717, 0.5793], ["N", 0.8406, 0.5004, 0.5823], ["N", 0.0022, 0.8362, 0.5796], ["N", 0.0039, 0.3323, 0.5797], ["Ga", 0.1674, 0.6664, 0.5383], ["Ga", 0.3337, 0.998, 0.5388], ["Ga", 0.1653, 0.1671, 0.5385], ["Ga", 0.3328, 0.5009, 0.5396], ["Ga", 0.5001, 0.8325, 0.5385], ["Ga", 0.5015, 0.335, 0.5382], ["Ga", 0.6654, 0.6665, 0.5382], ["Ga", 0.8323, 0.0003, 0.5397], ["Ga", 0.6684, 0.1672, 0.5387], ["Ga", 0.835, 0.4987, 0.5388], ["Ga", 0.0017, 0.8352, 0.5382], ["Ga", 0.0003, 0.3328, 0.539], ["N", 0.0, 0.5, 0.5255], ["N", 0.1667, 0.8333, 0.5255], ["N", 0.0, 0.0, 0.5255], ["N", 0.1667, 0.3333, 0.5255], ["N", 0.3333, 0.6667, 0.5255], ["N", 0.3333, 0.1667, 0.5255], ["N", 0.5, 0.5, 0.5255], ["N", 0.6667, 0.8333, 0.5255], ["N", 0.5, 0.0, 0.5255], ["N", 0.6667, 0.3333, 0.5255], ["N", 0.8333, 0.6667, 0.5255], ["N", 0.8333, 0.1667, 0.5255], ["Ga", 0.0, 0.5, 0.4841], ["Ga", 0.1667, 0.8333, 0.4841], ["Ga", 0.0, 0.0, 0.4841], ["Ga", 0.1667, 0.3333, 0.4841], ["Ga", 0.3333, 0.6667, 0.4841], ["Ga", 0.3333, 0.1667, 0.4841], ["Ga", 0.5, 0.5, 0.4841], ["Ga", 0.6667, 0.8333, 0.4841], ["Ga", 0.5, 0.0, 0.4841], ["Ga", 0.6667, 0.3333, 0.4841], ["Ga", 0.8333, 0.6667, 0.4841], ["Ga", 0.8333, 0.1667, 0.4841], ["N", 0.1667, 0.6667, 0.4705], ["N", 0.3333, 1.0, 0.4705], ["N", 0.1667, 0.1667, 0.4705], ["N", 0.3333, 0.5, 0.4705], ["N", 0.5, 0.8333, 0.4705], ["N", 0.5, 0.3333, 0.4705], ["N", 0.6667, 0.6667, 0.4705], ["N", 0.8333, 1.0, 0.4705], ["N", 0.6667, 0.1667, 0.4705], ["N", 0.8333, 0.5, 0.4705], ["N", 0.0, 0.8333, 0.4705], ["N", 1.0, 0.3333, 0.4705], ["Ga", 0.1667, 0.6667, 0.4291], ["Ga", 0.3333, 1.0, 0.4291], ["Ga", 0.1667, 0.1667, 0.4291], ["Ga", 0.3333, 0.5, 0.4291], ["Ga", 0.5, 0.8333, 0.4291], ["Ga", 0.5, 0.3333, 0.4291], ["Ga", 0.6667, 0.6667, 0.4291], ["Ga", 0.8333, 1.0, 0.4291], ["Ga", 0.6667, 0.1667, 0.4291], ["Ga", 0.8333, 0.5, 0.4291], ["Ga", 0.0, 0.8333, 0.4291], ["Ga", 1.0, 0.3333, 0.4291], ["N", 0.0, 0.5, 0.4155], ["N", 0.1667, 0.8333, 0.4155], ["N", 0.0, 0.0, 0.4155], ["N", 0.1667, 0.3333, 0.4155], ["N", 0.3333, 0.6667, 0.4155], ["N", 0.3333, 0.1667, 0.4155], ["N", 0.5, 0.5, 0.4155], ["N", 0.6667, 0.8333, 0.4155], ["N", 0.5, 0.0, 0.4155], ["N", 0.6667, 0.3333, 0.4155], ["N", 0.8333, 0.6667, 0.4155], ["N", 0.8333, 0.1667, 0.4155], ["Ga", 0.0, 0.5, 0.3741], ["Ga", 0.1667, 0.8333, 0.3741], ["Ga", 0.0, 0.0, 0.3741], ["Ga", 0.1667, 0.3333, 0.3741], ["Ga", 0.3333, 0.6667, 0.3741], ["Ga", 0.3333, 0.1667, 0.3741], ["Ga", 0.5, 0.5, 0.3741], ["Ga", 0.6667, 0.8333, 0.3741], ["Ga", 0.5, 0.0, 0.3741], ["Ga", 0.6667, 0.3333, 0.3741], ["Ga", 0.8333, 0.6667, 0.3741], ["Ga", 0.8333, 0.1667, 0.3741], ["N", 0.1667, 0.6667, 0.3605], ["N", 0.3333, 1.0, 0.3605], ["N", 0.1667, 0.1667, 0.3605], ["N", 0.3333, 0.5, 0.3605], ["N", 0.5, 0.8333, 0.3605], ["N", 0.5, 0.3333, 0.3605], ["N", 0.6667, 0.6667, 0.3605], ["N", 0.8333, 1.0, 0.3605], ["N", 0.6667, 0.1667, 0.3605], ["N", 0.8333, 0.5, 0.3605], ["N", 0.0, 0.8333, 0.3605], ["N", 1.0, 0.3333, 0.3605], ["H", 0.3333, 1.0, 0.3389], ["H", 0.1667, 0.1667, 0.3389], ["H", 0.3333, 0.5, 0.3389], ["H", 0.5, 0.8333, 0.3389], ["H", 0.6667, 0.6667, 0.3389], ["H", 0.6667, 0.1667, 0.3389], ["H", 0.8333, 0.5, 0.3389], ["H", 0.0, 0.8333, 0.3389], ["H", 1.0, 0.3333, 0.3389], ["Ga", 0.9977, 0.5016, 0.9986], ["Ga", 0.1736, 0.8375, 0.9994], ["Ga", 0.9978, 0.0033, 0.9996], ["Ga", 0.1589, 0.3312, 0.9977], ["Ga", 0.329, 0.6642, 0.9995], ["Ga", 0.3339, 0.1684, 0.9999], ["Ga", 0.4969, 0.4983, 0.9992], ["Ga", 0.6677, 0.8325, 0.0005], ["Ga", 0.4995, 0.0025, 0.0021], ["Ga", 0.6653, 0.3375, 0.0024], ["Ga", 0.8383, 0.6696, 0.9986], ["Ga", 0.8296, 0.1687, 0.0024], ["N", 0.1647, 0.6673, 0.0133], ["N", 0.3354, 0.0038, 0.0152], ["N", 0.1659, 0.1696, 0.0124], ["N", 0.3285, 0.4965, 0.0128], ["N", 0.4979, 0.8323, 0.0123], ["N", 0.4973, 0.3347, 0.0141], ["N", 0.6678, 0.6641, 0.0129], ["N", 0.8308, 0.0011, 0.0143], ["N", 0.6638, 0.1675, 0.0153], ["N", 0.8351, 0.5039, 0.0136], ["N", 0.0045, 0.8392, 0.0123], ["N", 0.9975, 0.3354, 0.0136], ["Ga", 0.1663, 0.6667, 0.0545], ["Ga", 0.3333, 0.0006, 0.0555], ["Ga", 0.1668, 0.1677, 0.0542], ["Ga", 0.3324, 0.4989, 0.0542], ["Ga", 0.4994, 0.8327, 0.0546], ["Ga", 0.4991, 0.3334, 0.0551], ["Ga", 0.667, 0.6654, 0.0544], ["Ga", 0.8332, 0.9999, 0.0553], ["Ga", 0.6663, 0.1667, 0.0559], ["Ga", 0.8347, 0.5012, 0.0548], ["Ga", 0.001, 0.8343, 0.0542], ["Ga", 0.0007, 0.3346, 0.0548], ["N", 0.0, 0.5, 0.0685], ["N", 0.1667, 0.8333, 0.0685], ["N", 0.0, 0.0, 0.0685], ["N", 0.1667, 0.3333, 0.0685], ["N", 0.3333, 0.6667, 0.0685], ["N", 0.3333, 0.1667, 0.0685], ["N", 0.5, 0.5, 0.0685], ["N", 0.6667, 0.8333, 0.0685], ["N", 0.5, 0.0, 0.0685], ["N", 0.6667, 0.3333, 0.0685], ["N", 0.8333, 0.6667, 0.0685], ["N", 0.8333, 0.1667, 0.0685], ["Ga", 0.0, 0.5, 0.11], ["Ga", 0.1667, 0.8333, 0.11], ["Ga", 0.0, 0.0, 0.11], ["Ga", 0.1667, 0.3333, 0.11], ["Ga", 0.3333, 0.6667, 0.11], ["Ga", 0.3333, 0.1667, 0.11], ["Ga", 0.5, 0.5, 0.11], ["Ga", 0.6667, 0.8333, 0.11], ["Ga", 0.5, 0.0, 0.11], ["Ga", 0.6667, 0.3333, 0.11], ["Ga", 0.8333, 0.6667, 0.11], ["Ga", 0.8333, 0.1667, 0.11], ["N", 0.1667, 0.6667, 0.1235], ["N", 0.3333, 1.0, 0.1235], ["N", 0.1667, 0.1667, 0.1235], ["N", 0.3333, 0.5, 0.1235], ["N", 0.5, 0.8333, 0.1235], ["N", 0.5, 0.3333, 0.1235], ["N", 0.6667, 0.6667, 0.1235], ["N", 0.8333, 1.0, 0.1235], ["N", 0.6667, 0.1667, 0.1235], ["N", 0.8333, 0.5, 0.1235], ["N", 0.0, 0.8333, 0.1235], ["N", 1.0, 0.3333, 0.1235], ["Ga", 0.1667, 0.6667, 0.165], ["Ga", 0.3333, 1.0, 0.165], ["Ga", 0.1667, 0.1667, 0.165], ["Ga", 0.3333, 0.5, 0.165], ["Ga", 0.5, 0.8333, 0.165], ["Ga", 0.5, 0.3333, 0.165], ["Ga", 0.6667, 0.6667, 0.165], ["Ga", 0.8333, 1.0, 0.165], ["Ga", 0.6667, 0.1667, 0.165], ["Ga", 0.8333, 0.5, 0.165], ["Ga", 0.0, 0.8333, 0.165], ["Ga", 1.0, 0.3333, 0.165], ["N", 0.0, 0.5, 0.1785], ["N", 0.1667, 0.8333, 0.1785], ["N", 0.0, 0.0, 0.1785], ["N", 0.1667, 0.3333, 0.1785], ["N", 0.3333, 0.6667, 0.1785], ["N", 0.3333, 0.1667, 0.1785], ["N", 0.5, 0.5, 0.1785], ["N", 0.6667, 0.8333, 0.1785], ["N", 0.5, 0.0, 0.1785], ["N", 0.6667, 0.3333, 0.1785], ["N", 0.8333, 0.6667, 0.1785], ["N", 0.8333, 0.1667, 0.1785], ["Ga", 0.0, 0.5, 0.22], ["Ga", 0.1667, 0.8333, 0.22], ["Ga", 0.0, 0.0, 0.22], ["Ga", 0.1667, 0.3333, 0.22], ["Ga", 0.3333, 0.6667, 0.22], ["Ga", 0.3333, 0.1667, 0.22], ["Ga", 0.5, 0.5, 0.22], ["Ga", 0.6667, 0.8333, 0.22], ["Ga", 0.5, 0.0, 0.22], ["Ga", 0.6667, 0.3333, 0.22], ["Ga", 0.8333, 0.6667, 0.22], ["Ga", 0.8333, 0.1667, 0.22], ["N", 0.1667, 0.6667, 0.2335], ["N", 0.3333, 1.0, 0.2335], ["N", 0.1667, 0.1667, 0.2335], ["N", 0.3333, 0.5, 0.2335], ["N", 0.5, 0.8333, 0.2335], ["N", 0.5, 0.3333, 0.2335], ["N", 0.6667, 0.6667, 0.2335], ["N", 0.8333, 1.0, 0.2335], ["N", 0.6667, 0.1667, 0.2335], ["N", 0.8333, 0.5, 0.2335], ["N", 0.0, 0.8333, 0.2335], ["N", 1.0, 0.3333, 0.2335], ["H", 0.3333, 1.0, 0.2551], ["H", 0.1667, 0.1667, 0.2551], ["H", 0.3333, 0.5, 0.2551], ["H", 0.5, 0.8333, 0.2551], ["H", 0.6667, 0.6667, 0.2551], ["H", 0.6667, 0.1667, 0.2551], ["H", 0.8333, 0.5, 0.2551], ["H", 0.0, 0.8333, 0.2551], ["H", 1.0, 0.3333, 0.2551], ["O", 0.0696, 0.5634, 0.8553], ["O", 0.9042, 0.4392, 0.661], ["Si", 0.3422, 0.4313, 0.7819], ["O", 0.6484, 0.0698, 0.7684], ["O", 0.6429, 0.3939, 0.6925], ["O", 0.2107, 0.4311, 0.678], ["Si", 0.1045, 0.1301, 0.8742], ["O", 0.0853, 0.8639, 0.9168], ["O", 0.8889, 0.2214, 0.6326], ["O", 0.369, 0.5604, 0.8018], ["Si", 0.5921, 0.9382, 0.7899], ["O", 0.088, 0.9557, 0.6808], ["O", 0.7176, 0.5647, 0.7868], ["O", 0.2772, 0.4434, 0.9158], ["Si", 0.5425, 0.9946, 0.6598], ["Si", 0.3079, 0.4293, 0.8825], ["Nb", 0.8684, 0.9413, 0.8195], ["Nb", 0.3391, 0.379, 0.6616], ["O", 0.7995, 0.175, 0.963], ["O", 0.1652, 0.6694, 0.6775], ["O", 0.0003, 0.9822, 0.6315], ["O", 0.3097, 0.6255, 0.961], ["O", 0.9913, 0.6821, 0.782], ["O", 0.2072, 0.0671, 0.8778], ["O", 0.9335, 0.2989, 0.6965], ["O", 0.3051, 0.7347, 0.8273], ["Nb", 0.7201, 0.3256, 0.6664], ["O", 0.3586, 0.4794, 0.7491], ["Si", 0.7, 0.8453, 0.9302], ["O", 0.9347, 0.2111, 0.7582], ["O", 0.4216, 0.406, 0.7022], ["O", 0.4457, 0.8078, 0.7795], ["O", 0.8139, 0.3846, 0.8742], ["O", 0.5626, 0.713, 0.9154], ["Si", 0.1825, 0.6763, 0.6438], ["O", 0.8072, 0.8556, 0.6711], ["O", 0.1013, 0.3128, 0.9586], ["O", 0.5301, 0.6321, 0.6778], ["O", 0.6093, 0.7177, 0.7335], ["O", 0.1825, 0.6068, 0.7787], ["O", 0.9986, 0.1314, 0.6762], ["Si", 0.5124, 0.3392, 0.7149], ["O", 0.7568, 0.0065, 0.9221], ["Si", 0.8039, 0.2649, 0.8948], ["Nb", 0.0226, 0.3366, 0.6598], ["Nb", 0.5218, 0.527, 0.9233], ["O", 0.0796, 0.6329, 0.7315], ["O", 0.0879, 0.1377, 0.7372], ["O", 0.4543, 0.4289, 0.8877], ["O", 0.6706, 0.328, 0.9641], ["Si", 0.2168, 0.9471, 0.8955], ["O", 0.7158, 0.9011, 0.7943], ["O", 0.4608, 0.8495, 0.8775], ["O", 0.5728, 0.8791, 0.6726], ["Si", 0.3518, 0.0139, 0.9499], ["O", 0.1143, 0.7639, 0.6302], ["O", 0.9168, 0.6448, 0.8852], ["O", 0.8549, 0.2181, 0.8131], ["Nb", 0.2565, 0.6923, 0.8668], ["O", 0.3549, 0.0144, 0.9156], ["O", 0.8559, 0.5477, 0.8309], ["O", 0.1866, 0.6268, 0.9069], ["O", 0.3371, 0.7302, 0.6306], ["Si", 0.6393, 0.7819, 0.6634], ["O", 0.6759, 0.8127, 0.963], ["Nb", 0.7902, 0.2508, 0.7825], ["Si", 0.0416, 0.5878, 0.7646], ["O", 0.0964, 0.5125, 0.6299], ["O", 0.5854, 0.02, 0.6271], ["O", 0.3267, 0.5638, 0.8658], ["O", 0.8859, 0.7864, 0.8167], ["O", 0.4589, 0.4526, 0.6312], ["O", 0.9102, 0.4316, 0.765], ["O", 0.1841, 0.304, 0.7851], ["Si", 0.058, 0.1765, 0.7691], ["O", 0.9716, 0.0334, 0.9619], ["O", 0.9955, 0.0462, 0.7903], ["O", 0.5821, 0.3919, 0.7449], ["O", 0.6751, 0.2137, 0.917], ["O", 0.89, 0.686, 0.9608], ["O", 0.2519, 0.8809, 0.7121], ["Si", 0.8632, 0.6398, 0.804], ["O", 0.0198, 0.5114, 0.9597], ["O", 0.1936, 0.2929, 0.8657], ["O", 0.9928, 0.0502, 0.8492], ["O", 0.2207, 0.8439, 0.8723], ["Nb", 0.4524, 0.6079, 0.7186], ["O", 0.5674, 0.9882, 0.8214], ["Si", 0.2101, 0.7163, 0.7104], ["O", 0.5177, 0.0496, 0.9601], ["Nb", 0.9347, 0.1477, 0.7171], ["O", 0.3868, 0.981, 0.6631], ["O", 0.7777, 0.9985, 0.7168], ["O", 0.6484, 0.3016, 0.791], ["Nb", 0.9509, 0.148, 0.9365], ["O", 0.6332, 0.7609, 0.6295], ["Nb", 0.2814, 0.0286, 0.6882], ["Si", 0.6707, 0.1965, 0.9507], ["O", 0.448, 0.376, 0.7906], ["O", 0.3132, 0.1998, 0.6631], ["O", 0.7166, 0.8775, 0.8491], ["Nb", 0.1632, 0.5141, 0.9379], ["O", 0.8256, 0.8261, 0.9158], ["O", 0.3435, 0.6993, 0.7169], ["O", 0.1713, 0.3138, 0.6333], ["O", 0.946, 0.3048, 0.9123], ["Nb", 0.8998, 0.7132, 0.922], ["Si", 0.5986, 0.4062, 0.7794], ["Si", 0.9678, 0.9772, 0.6645], ["O", 0.3322, 0.139, 0.9618], ["Nb", 0.6177, 0.9639, 0.8582], ["O", 0.4103, 0.1704, 0.7127], ["Si", 0.9152, 0.5378, 0.8619], ["Si", 0.3234, 0.6777, 0.7975], ["O", 0.4747, 0.4728, 0.9606], ["O", 0.2491, 0.8631, 0.9635], ["O", 0.6476, 0.1392, 0.6767], ["O", 0.0352, 0.1183, 0.9051], ["O", 0.6946, 0.5497, 0.9203], ["O", 0.6449, 0.3253, 0.6316], ["O", 0.7539, 0.1352, 0.8726]]}, "structure_after_r2scan": {"lattice_angstrom": [[9.567, 5.524, 0.0], [-9.567, 5.524, 0.0], [0.0, 0.0, 47.231]], "sites_fractional": [["Ga", 0.0122, 0.5004, 0.5941], ["Ga", 0.1624, 0.8264, 0.5944], ["Ga", 0.9971, 0.9997, 0.5946], ["Ga", 0.1681, 0.3348, 0.5955], ["Ga", 0.3376, 0.6741, 0.5946], ["Ga", 0.3352, 0.1681, 0.5888], ["Ga", 0.4984, 0.5011, 0.595], ["Ga", 0.6646, 0.8315, 0.5949], ["Ga", 0.5072, 0.0002, 0.593], ["Ga", 0.6666, 0.3319, 0.5935], ["Ga", 0.8371, 0.6684, 0.5883], ["Ga", 0.8346, 0.1704, 0.5962], ["N", 0.1693, 0.6675, 0.5787], ["N", 0.3337, 0.998, 0.5823], ["N", 0.1667, 0.1658, 0.5809], ["N", 0.3337, 0.5034, 0.5814], ["N", 0.5028, 0.8336, 0.5792], ["N", 0.5015, 0.3349, 0.5798], ["N", 0.6674, 0.6627, 0.5802], ["N", 0.8307, 0.0011, 0.5817], ["N", 0.6717, 0.1712, 0.5796], ["N", 0.8397, 0.5004, 0.5821], ["N", 0.0021, 0.8362, 0.5797], ["N", 0.0027, 0.3318, 0.5801], ["Ga", 0.1674, 0.6663, 0.5387], ["Ga", 0.3335, 0.9982, 0.5391], ["Ga", 0.1653, 0.1671, 0.5389], ["Ga", 0.3327, 0.5009, 0.5399], ["Ga", 0.4999, 0.8324, 0.5389], ["Ga", 0.5013, 0.335, 0.5385], ["Ga", 0.6652, 0.6663, 0.5387], ["Ga", 0.832, 0.0005, 0.54], ["Ga", 0.6684, 0.1672, 0.539], ["Ga", 0.835, 0.4989, 0.5391], ["Ga", 0.0016, 0.8351, 0.5384], ["Ga", 0.0001, 0.3327, 0.5394], ["N", 0.0, 0.5, 0.5255], ["N", 0.1667, 0.8333, 0.5255], ["N", 0.0, 0.0, 0.5255], ["N", 0.1667, 0.3333, 0.5255], ["N", 0.3333, 0.6667, 0.5255], ["N", 0.3333, 0.1667, 0.5255], ["N", 0.5, 0.5, 0.5255], ["N", 0.6667, 0.8333, 0.5255], ["N", 0.5, 0.0, 0.5255], ["N", 0.6667, 0.3333, 0.5255], ["N", 0.8333, 0.6667, 0.5255], ["N", 0.8333, 0.1667, 0.5255], ["Ga", 0.0, 0.5, 0.4841], ["Ga", 0.1667, 0.8333, 0.4841], ["Ga", 0.0, 0.0, 0.4841], ["Ga", 0.1667, 0.3333, 0.4841], ["Ga", 0.3333, 0.6667, 0.4841], ["Ga", 0.3333, 0.1667, 0.4841], ["Ga", 0.5, 0.5, 0.4841], ["Ga", 0.6667, 0.8333, 0.4841], ["Ga", 0.5, 0.0, 0.4841], ["Ga", 0.6667, 0.3333, 0.4841], ["Ga", 0.8333, 0.6667, 0.4841], ["Ga", 0.8333, 0.1667, 0.4841], ["N", 0.1667, 0.6667, 0.4705], ["N", 0.3333, 1.0, 0.4705], ["N", 0.1667, 0.1667, 0.4705], ["N", 0.3333, 0.5, 0.4705], ["N", 0.5, 0.8333, 0.4705], ["N", 0.5, 0.3333, 0.4705], ["N", 0.6667, 0.6667, 0.4705], ["N", 0.8333, 1.0, 0.4705], ["N", 0.6667, 0.1667, 0.4705], ["N", 0.8333, 0.5, 0.4705], ["N", 0.0, 0.8333, 0.4705], ["N", 1.0, 0.3333, 0.4705], ["Ga", 0.1667, 0.6667, 0.4291], ["Ga", 0.3333, 1.0, 0.4291], ["Ga", 0.1667, 0.1667, 0.4291], ["Ga", 0.3333, 0.5, 0.4291], ["Ga", 0.5, 0.8333, 0.4291], ["Ga", 0.5, 0.3333, 0.4291], ["Ga", 0.6667, 0.6667, 0.4291], ["Ga", 0.8333, 1.0, 0.4291], ["Ga", 0.6667, 0.1667, 0.4291], ["Ga", 0.8333, 0.5, 0.4291], ["Ga", 0.0, 0.8333, 0.4291], ["Ga", 1.0, 0.3333, 0.4291], ["N", 0.0, 0.5, 0.4155], ["N", 0.1667, 0.8333, 0.4155], ["N", 0.0, 0.0, 0.4155], ["N", 0.1667, 0.3333, 0.4155], ["N", 0.3333, 0.6667, 0.4155], ["N", 0.3333, 0.1667, 0.4155], ["N", 0.5, 0.5, 0.4155], ["N", 0.6667, 0.8333, 0.4155], ["N", 0.5, 0.0, 0.4155], ["N", 0.6667, 0.3333, 0.4155], ["N", 0.8333, 0.6667, 0.4155], ["N", 0.8333, 0.1667, 0.4155], ["Ga", 0.0, 0.5, 0.3741], ["Ga", 0.1667, 0.8333, 0.3741], ["Ga", 0.0, 0.0, 0.3741], ["Ga", 0.1667, 0.3333, 0.3741], ["Ga", 0.3333, 0.6667, 0.3741], ["Ga", 0.3333, 0.1667, 0.3741], ["Ga", 0.5, 0.5, 0.3741], ["Ga", 0.6667, 0.8333, 0.3741], ["Ga", 0.5, 0.0, 0.3741], ["Ga", 0.6667, 0.3333, 0.3741], ["Ga", 0.8333, 0.6667, 0.3741], ["Ga", 0.8333, 0.1667, 0.3741], ["N", 0.1667, 0.6667, 0.3605], ["N", 0.3333, 1.0, 0.3605], ["N", 0.1667, 0.1667, 0.3605], ["N", 0.3333, 0.5, 0.3605], ["N", 0.5, 0.8333, 0.3605], ["N", 0.5, 0.3333, 0.3605], ["N", 0.6667, 0.6667, 0.3605], ["N", 0.8333, 1.0, 0.3605], ["N", 0.6667, 0.1667, 0.3605], ["N", 0.8333, 0.5, 0.3605], ["N", 0.0, 0.8333, 0.3605], ["N", 1.0, 0.3333, 0.3605], ["H", 0.3333, 1.0, 0.3389], ["H", 0.1667, 0.1667, 0.3389], ["H", 0.3333, 0.5, 0.3389], ["H", 0.5, 0.8333, 0.3389], ["H", 0.6667, 0.6667, 0.3389], ["H", 0.6667, 0.1667, 0.3389], ["H", 0.8333, 0.5, 0.3389], ["H", 0.0, 0.8333, 0.3389], ["H", 1.0, 0.3333, 0.3389], ["Ga", 0.9973, 0.5002, 0.9988], ["Ga", 0.1723, 0.8358, 0.9999], ["Ga", 0.9967, 0.0019, 0.0], ["Ga", 0.158, 0.3299, 0.9977], ["Ga", 0.3281, 0.6632, 0.9995], ["Ga", 0.3328, 0.1667, 1.0], ["Ga", 0.496, 0.4973, 0.9991], ["Ga", 0.667, 0.831, 0.0008], ["Ga", 0.4985, 0.0013, 0.0026], ["Ga", 0.6651, 0.3364, 0.0025], ["Ga", 0.8372, 0.668, 0.9987], ["Ga", 0.8288, 0.1672, 0.0026], ["N", 0.1642, 0.6659, 0.0136], ["N", 0.3347, 0.0028, 0.0154], ["N", 0.1655, 0.1687, 0.0125], ["N", 0.3278, 0.4955, 0.0128], ["N", 0.4973, 0.8313, 0.0124], ["N", 0.4967, 0.3335, 0.014], ["N", 0.6669, 0.6624, 0.0131], ["N", 0.8298, 0.9999, 0.0146], ["N", 0.6633, 0.1664, 0.0156], ["N", 0.8348, 0.5027, 0.0138], ["N", 0.0035, 0.8378, 0.0125], ["N", 0.9969, 0.3339, 0.0138], ["Ga", 0.1662, 0.6664, 0.0545], ["Ga", 0.3332, 0.0005, 0.0556], ["Ga", 0.1668, 0.1677, 0.0542], ["Ga", 0.3322, 0.4986, 0.0542], ["Ga", 0.4993, 0.8326, 0.0546], ["Ga", 0.499, 0.3333, 0.0549], ["Ga", 0.6668, 0.665, 0.0544], ["Ga", 0.833, 0.9999, 0.0553], ["Ga", 0.6662, 0.1667, 0.056], ["Ga", 0.8346, 0.5011, 0.0548], ["Ga", 0.0007, 0.834, 0.0542], ["Ga", 0.0006, 0.3344, 0.0548], ["N", 0.0, 0.5, 0.0685], ["N", 0.1667, 0.8333, 0.0685], ["N", 0.0, 0.0, 0.0685], ["N", 0.1667, 0.3333, 0.0685], ["N", 0.3333, 0.6667, 0.0685], ["N", 0.3333, 0.1667, 0.0685], ["N", 0.5, 0.5, 0.0685], ["N", 0.6667, 0.8333, 0.0685], ["N", 0.5, 0.0, 0.0685], ["N", 0.6667, 0.3333, 0.0685], ["N", 0.8333, 0.6667, 0.0685], ["N", 0.8333, 0.1667, 0.0685], ["Ga", 0.0, 0.5, 0.11], ["Ga", 0.1667, 0.8333, 0.11], ["Ga", 0.0, 0.0, 0.11], ["Ga", 0.1667, 0.3333, 0.11], ["Ga", 0.3333, 0.6667, 0.11], ["Ga", 0.3333, 0.1667, 0.11], ["Ga", 0.5, 0.5, 0.11], ["Ga", 0.6667, 0.8333, 0.11], ["Ga", 0.5, 0.0, 0.11], ["Ga", 0.6667, 0.3333, 0.11], ["Ga", 0.8333, 0.6667, 0.11], ["Ga", 0.8333, 0.1667, 0.11], ["N", 0.1667, 0.6667, 0.1235], ["N", 0.3333, 1.0, 0.1235], ["N", 0.1667, 0.1667, 0.1235], ["N", 0.3333, 0.5, 0.1235], ["N", 0.5, 0.8333, 0.1235], ["N", 0.5, 0.3333, 0.1235], ["N", 0.6667, 0.6667, 0.1235], ["N", 0.8333, 1.0, 0.1235], ["N", 0.6667, 0.1667, 0.1235], ["N", 0.8333, 0.5, 0.1235], ["N", 0.0, 0.8333, 0.1235], ["N", 1.0, 0.3333, 0.1235], ["Ga", 0.1667, 0.6667, 0.165], ["Ga", 0.3333, 1.0, 0.165], ["Ga", 0.1667, 0.1667, 0.165], ["Ga", 0.3333, 0.5, 0.165], ["Ga", 0.5, 0.8333, 0.165], ["Ga", 0.5, 0.3333, 0.165], ["Ga", 0.6667, 0.6667, 0.165], ["Ga", 0.8333, 1.0, 0.165], ["Ga", 0.6667, 0.1667, 0.165], ["Ga", 0.8333, 0.5, 0.165], ["Ga", 0.0, 0.8333, 0.165], ["Ga", 1.0, 0.3333, 0.165], ["N", 0.0, 0.5, 0.1785], ["N", 0.1667, 0.8333, 0.1785], ["N", 0.0, 0.0, 0.1785], ["N", 0.1667, 0.3333, 0.1785], ["N", 0.3333, 0.6667, 0.1785], ["N", 0.3333, 0.1667, 0.1785], ["N", 0.5, 0.5, 0.1785], ["N", 0.6667, 0.8333, 0.1785], ["N", 0.5, 0.0, 0.1785], ["N", 0.6667, 0.3333, 0.1785], ["N", 0.8333, 0.6667, 0.1785], ["N", 0.8333, 0.1667, 0.1785], ["Ga", 0.0, 0.5, 0.22], ["Ga", 0.1667, 0.8333, 0.22], ["Ga", 0.0, 0.0, 0.22], ["Ga", 0.1667, 0.3333, 0.22], ["Ga", 0.3333, 0.6667, 0.22], ["Ga", 0.3333, 0.1667, 0.22], ["Ga", 0.5, 0.5, 0.22], ["Ga", 0.6667, 0.8333, 0.22], ["Ga", 0.5, 0.0, 0.22], ["Ga", 0.6667, 0.3333, 0.22], ["Ga", 0.8333, 0.6667, 0.22], ["Ga", 0.8333, 0.1667, 0.22], ["N", 0.1667, 0.6667, 0.2335], ["N", 0.3333, 1.0, 0.2335], ["N", 0.1667, 0.1667, 0.2335], ["N", 0.3333, 0.5, 0.2335], ["N", 0.5, 0.8333, 0.2335], ["N", 0.5, 0.3333, 0.2335], ["N", 0.6667, 0.6667, 0.2335], ["N", 0.8333, 1.0, 0.2335], ["N", 0.6667, 0.1667, 0.2335], ["N", 0.8333, 0.5, 0.2335], ["N", 0.0, 0.8333, 0.2335], ["N", 1.0, 0.3333, 0.2335], ["H", 0.3333, 1.0, 0.2551], ["H", 0.1667, 0.1667, 0.2551], ["H", 0.3333, 0.5, 0.2551], ["H", 0.5, 0.8333, 0.2551], ["H", 0.6667, 0.6667, 0.2551], ["H", 0.6667, 0.1667, 0.2551], ["H", 0.8333, 0.5, 0.2551], ["H", 0.0, 0.8333, 0.2551], ["H", 1.0, 0.3333, 0.2551], ["O", 0.0587, 0.5487, 0.8563], ["O", 0.9003, 0.4391, 0.6651], ["Si", 0.335, 0.4193, 0.7826], ["O", 0.6413, 0.0555, 0.769], ["O", 0.6301, 0.3848, 0.6926], ["O", 0.199, 0.4228, 0.6793], ["Si", 0.1013, 0.1201, 0.8745], ["O", 0.083, 0.8542, 0.9173], ["O", 0.8752, 0.2212, 0.6338], ["O", 0.3538, 0.5424, 0.8035], ["Si", 0.586, 0.9235, 0.7902], ["O", 0.0729, 0.9439, 0.6805], ["O", 0.7126, 0.5545, 0.7865], ["O", 0.2712, 0.434, 0.9158], ["Si", 0.5325, 0.9929, 0.6609], ["Si", 0.3028, 0.4199, 0.8824], ["Nb", 0.8611, 0.9256, 0.8209], ["Nb", 0.3301, 0.3749, 0.6619], ["O", 0.7969, 0.1696, 0.9635], ["O", 0.1613, 0.6672, 0.6781], ["O", 0.977, 0.9681, 0.6315], ["O", 0.3078, 0.6223, 0.9612], ["O", 0.9872, 0.6699, 0.7833], ["O", 0.2052, 0.0591, 0.8784], ["O", 0.9278, 0.2914, 0.6982], ["O", 0.2925, 0.7217, 0.8268], ["Nb", 0.7144, 0.323, 0.6669], ["O", 0.3542, 0.4745, 0.7502], ["Si", 0.6992, 0.8389, 0.9307], ["O", 0.9282, 0.1969, 0.7593], ["O", 0.4115, 0.4012, 0.7026], ["O", 0.4417, 0.7899, 0.7798], ["O", 0.8033, 0.3744, 0.8754], ["O", 0.5608, 0.7072, 0.9161], ["Si", 0.1763, 0.6725, 0.6444], ["O", 0.7917, 0.8461, 0.6723], ["O", 0.0995, 0.3095, 0.9589], ["O", 0.5132, 0.6261, 0.6776], ["O", 0.5999, 0.7084, 0.7337], ["O", 0.1758, 0.5935, 0.778], ["O", 0.985, 0.1208, 0.6766], ["Si", 0.4999, 0.3313, 0.715], ["O", 0.7557, 0.0004, 0.9231], ["Si", 0.7957, 0.253, 0.8948], ["Nb", 0.0128, 0.3321, 0.6615], ["Nb", 0.5176, 0.52, 0.9231], ["O", 0.0688, 0.6249, 0.7317], ["O", 0.075, 0.1169, 0.7376], ["O", 0.4501, 0.422, 0.8875], ["O", 0.6709, 0.3239, 0.9645], ["Si", 0.2135, 0.9377, 0.8958], ["O", 0.7108, 0.8886, 0.7953], ["O", 0.4541, 0.8359, 0.8777], ["O", 0.5617, 0.876, 0.6734], ["Si", 0.3494, 0.0089, 0.95], ["O", 0.1143, 0.7656, 0.6307], ["O", 0.9088, 0.6363, 0.8848], ["O", 0.8418, 0.2099, 0.8141], ["Nb", 0.2465, 0.6797, 0.8664], ["O", 0.3517, 0.0061, 0.916], ["O", 0.8438, 0.5305, 0.831], ["O", 0.1817, 0.6192, 0.9072], ["O", 0.3302, 0.7199, 0.6317], ["Si", 0.6247, 0.7765, 0.6637], ["O", 0.6751, 0.8079, 0.9635], ["Nb", 0.7813, 0.2382, 0.7827], ["Si", 0.034, 0.5761, 0.7647], ["O", 0.0828, 0.5091, 0.6311], ["O", 0.573, 0.0195, 0.6282], ["O", 0.3195, 0.5542, 0.866], ["O", 0.8797, 0.771, 0.8185], ["O", 0.452, 0.4449, 0.6316], ["O", 0.9043, 0.4196, 0.7654], ["O", 0.1794, 0.2872, 0.7847], ["Si", 0.0498, 0.1591, 0.7695], ["O", 0.9694, 0.0309, 0.9627], ["O", 0.9885, 0.0331, 0.7918], ["O", 0.5708, 0.3817, 0.745], ["O", 0.6688, 0.2033, 0.9175], ["O", 0.888, 0.6804, 0.9612], ["O", 0.2388, 0.8748, 0.7133], ["Si", 0.8562, 0.6264, 0.8044], ["O", 0.0188, 0.5062, 0.9602], ["O", 0.189, 0.2826, 0.8658], ["O", 0.9854, 0.0354, 0.8505], ["O", 0.2171, 0.8344, 0.8726], ["Nb", 0.4418, 0.601, 0.7192], ["O", 0.5568, 0.9713, 0.8214], ["Si", 0.2011, 0.7108, 0.7112], ["O", 0.5153, 0.0466, 0.961], ["Nb", 0.9245, 0.1357, 0.7181], ["O", 0.3759, 0.9769, 0.6646], ["O", 0.7633, 0.9926, 0.7183], ["O", 0.6396, 0.2898, 0.7908], ["Nb", 0.949, 0.143, 0.9365], ["O", 0.6212, 0.7587, 0.6297], ["Nb", 0.2665, 0.02, 0.6892], ["Si", 0.6686, 0.1912, 0.9511], ["O", 0.4439, 0.3686, 0.7916], ["O", 0.2997, 0.1954, 0.6642], ["O", 0.7101, 0.8646, 0.8502], ["Nb", 0.1622, 0.5094, 0.9381], ["O", 0.8255, 0.8203, 0.9168], ["O", 0.334, 0.6949, 0.7185], ["O", 0.1624, 0.3119, 0.6339], ["O", 0.938, 0.2947, 0.9125], ["Nb", 0.8964, 0.704, 0.9221], ["Si", 0.5919, 0.3962, 0.7794], ["Si", 0.9524, 0.9669, 0.6648], ["O", 0.3286, 0.1334, 0.962], ["Nb", 0.609, 0.9505, 0.8582], ["O", 0.3958, 0.1623, 0.7134], ["Si", 0.9046, 0.5254, 0.862], ["Si", 0.3144, 0.6631, 0.7975], ["O", 0.4707, 0.4691, 0.9608], ["O", 0.2483, 0.8597, 0.9644], ["O", 0.6384, 0.1367, 0.6778], ["O", 0.0352, 0.1121, 0.9057], ["O", 0.6909, 0.5443, 0.9212], ["O", 0.6459, 0.3294, 0.6317], ["O", 0.7439, 0.1221, 0.8732]]}, "definitions": "The barrier for holes is the channel's valence edge less the insulator's, and that for electrons is the insulator's conduction edge less the channel's. By our own rule, the glass's valence edge passes over one filled level for every 20 anions, which in oxides usually puts it 0.2 to 0.7 eV under the highest, and with nitrogen can put it further. Its conduction edge passes over up to as many empty levels that are spread over fewer than ten atoms.", "run_times": ["r²SCAN and HSE06 on the channel's crystal (4 atoms): 11 s on 16 vCPUs (Intel Xeon).", "melt, quench and vibrations of the glass with PET-MAD, 6 runs (112 atoms): 2,250 to 2,415 s each on 4 vCPUs (AMD EPYC).", "r²SCAN relaxation of the glass in the DFT code, 6 runs (112 atoms): 151 to 645 s each on 16 vCPUs (AMD EPYC, Intel Xeon).", "levels of the glass in the DFT code, once with HSE06 and twice with dielectric-dependent PBE0, 6 runs (112 atoms): 336 to 1,456 s each on 16 vCPUs (AMD EPYC, Intel Xeon).", "melt and quench of the insulator on the channel with PET-MAD, 10 runs (289 atoms): 721 to 1,954 s each on 16 vCPUs (AMD EPYC, Intel Xeon).", "r²SCAN relaxation of the stack in the DFT code, 10 runs (379 atoms): 291 to 763 s each on 16 vCPUs (AMD EPYC, Intel Xeon)."]}